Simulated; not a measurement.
{"formula": "Cu2PtSi", "space_group": "Immm", "property": "orbital make-up of the electronic states", "method": {"name": "r²SCAN, with Löwdin's projections of the states", "program": "our DFT code", "known_error": "In our tests on 61 crystals, our DFT code and VASP agreed within 0.05 eV on a centre and 1 point on a share nine times in ten, but another choice of orbitals often changes a share by 10 to 60% of itself, and typically moves a centre by 0.1 eV, or by 0.3 for an early metal's d and 0.7 for a metal's p."}, "notes": ["Our DFT code projects the states on free atoms' orbitals, made orthogonal by Löwdin's method, and our own script averages over energy, so counts and shares are approximate.", "A shell's centre is the mean energy of the middle 80% of its filled states, over all its element's atoms, and its marks are the means around their 10% and 90% points. Its count includes its share of the bonds, so a formally empty shell has one too.", "Energies are from the Fermi level, and states are counted down to −12 eV, or −17 for Si 3p. A shell may have gaps between its marks, so its centre is a mean and needn't be a level. Weight in a distant band can pull a mark far out, and the centre too.", "Densities of states are of both spins, and are converged to about 5%, except beside narrow peaks and in dips. Those at the Fermi level are averaged over about 0.1 eV, so beside a steep edge they take in its tail.", "The rest of the states lies in shells that aren't named, such as most elements' outer s, or in no orbital, as between the atoms. Most metals' empty p shells aren't projected on, so their neighbours' counts and shares take in part of that weight.", "These states are calculated without spin–orbit coupling, which would split Pt 5d."], "values": {"filled_shells": {"Cu 3d": {"electrons_per_atom": 9.7, "centre_eV": -3.07, "lower_mark_eV": -4.8, "upper_mark_eV": -1.7}, "Pt 5d": {"electrons_per_atom": 9.1, "centre_eV": -4.13, "lower_mark_eV": -6.5, "upper_mark_eV": -1.5}, "Si 3p": {"electrons_per_atom": 3.0, "centre_eV": -5.05, "lower_mark_eV": -7.9, "upper_mark_eV": -0.9}}, "states_at_the_fermi_level_per_eV_per_atom": 0.26, "mean_states_per_eV_per_atom_in_ranges_from_the_fermi_level": {"−1.5 to 0 eV": 0.5, "−0.3 to 0 eV": 0.31, "0 to 0.3 eV": 0.23, "0 to 1.5 eV": 0.22}, "shares_at_the_fermi_level_percent": {"Si 3p": 30, "Cu 3d": 18, "Pt 5d": 15, "the rest": 37}, "states_at_the_fermi_level_per_eV_per_atom_of_its_element": {"Cu 3d": 0.097, "Pt 5d": 0.16, "Si 3p": 0.31}}, "structure": {"cell": {"a": 3.38, "b": 3.727, "c": 8.046}, "sites": [["Cu", "4i", 0, 0, 0.2605], ["Pt", "2b", 0, 0.5, 0.5], ["Si", "2d", 0.5, 0, 0.5]], "relaxed_in": "r²SCAN", "starting_structure": "a calculated one from the Alexandria database"}, "ground_state": {"method": "r²SCAN", "program": "our DFT code", "energy_above_hull_meV_per_atom": 80, "magnetic_order": "none"}, "notes_on_the_results": {"notes": ["Within 1.5 eV of the Fermi level the density of states, per eV and atom and averaged over about 0.1 eV, is highest (1.06) at the lower end of that range. Within 1.5 eV of the Fermi level it is lowest (0.17) at +0.70 eV."]}, "run_times": {"this_property": ["Our DFT code, r²SCAN single point with density of states (4 atoms, 11×11×11 k-mesh, 21×21×21 k-mesh for the density of states): 14 s on 16 vCPUs (AMD EPYC)."]}}